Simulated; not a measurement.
{"formula": "YGa3", "space_group": "R-3m", "property": "plasma frequency and Fermi velocity", "method": {"name": "r²SCAN", "program": "The DFT code and BoltzTraP2 26.3.1", "known_error": "In our tests on 28 metals, its plasma frequencies missed the measured ones by 13% in the median and were mostly too high, most of all in the magnets Fe and FeSn, at 1.7 and 2.6 times the measured."}, "notes": ["BoltzTraP2 interpolated the bands from 2000 irreducible k-points. The sums over the Fermi surface are at 300 K, without spin–orbit coupling. The plasma frequency is Drude's, unscreened. All electrons are taken to have one mean free path λ, which isn't calculated. Correlations that make electrons heavier are left out."], "caution": "The crystal's structure or ground state is in some doubt; see the notes after the results.", "structure": {"cell": {"a": 6.238, "c": 20.433}, "sites": [["Y", "3a", 0, 0, 0], ["Y", "6c", 0, 0, 0.2146], ["Ga", "9e", 0.5, 0, 0], ["Ga", "18h", 0.1413, 0.8587, 0.5579]], "relaxed_in": "r²SCAN", "starting_structure": "a calculated one from the Alexandria database"}, "values": {"plasma_frequency_eV": 4.12, "rms_fermi_velocity_1e5_m_per_s": 6.48, "resistivity_times_mean_free_path_1e-16_ohm_m2": 20.2, "lowest_plasma_frequency_eV": 3.55, "highest_plasma_frequency_eV": 5.08, "resistivity_times_mean_free_path_along_best_axis_1e-16_ohm_m2": 14.2, "resistivity_times_mean_free_path_along_worst_axis_1e-16_ohm_m2": 25.6}, "ground_state": {"method": "r²SCAN", "program": "dft", "energy_above_hull_meV_per_atom": 18, "magnetic_order": "none"}, "notes_on_the_results": {"notes": ["The plasma frequency is 3.55 eV in the ab plane and 5.08 along c, with a root mean square of 4.12. On their own k-mesh, these sums have 0.30 states per eV and atom at the Fermi level.", "The resistivity times λ is 25.6 × 10⁻¹⁶ Ω m² in the ab plane and 14.2 along c, with a harmonic mean of 20.2.", "The remaining notes are on the crystal's structure and ground state.", "Another structure of this formula, one from the Materials Project in space group P6_3/mmc, lies 10 meV per atom below the crystal."]}, "run_times": {"this_property": ["r²SCAN single point with band energies (12 atoms, 200 k-points, bands at 49 k-points): 22 s on 4 vCPUs (Intel Xeon).", "r²SCAN single point with band energies, 8 runs (12 atoms, 200 k-points): from 15 s (bands at 320 k-points) to 64 s (bands at 2,000 k-points) on 16 vCPUs (Intel Xeon), summing to 3.9 min.", "BoltzTraP2, band interpolation and Boltzmann transport, 5 runs (12 atoms): from 5 s (3 bands, 49 irreducible k-points) to 24 s (5 bands, 2,000 irreducible k-points) on 4 vCPUs (AMD EPYC), summing to 49 s.", "Together these used 68 vCPU-minutes."]}}